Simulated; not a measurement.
{"formula": "PbInNpBr6", "space_group": "P-31c", "property": "relaxed structure and formation energy", "method": {"name": "r²SCAN+rVV10", "program": "dft", "known_error": "On compounds of Pa to Cm in our tests, with or without rVV10, it missed over 50 measured formation enthalpies by 0.07 to 0.08 eV per atom and 147 volumes by 2.2% on average."}, "notes": ["A learned potential took the relaxation's first steps, and DFT finished it. No distortion of lower symmetry was looked for, except any that an order of spins or orbitals brings, so the crystal may be unstable against one.", "The values with spin–orbit coupling rest on a further run, with no atom moved and the spins started along c. All the others leave it out. With Pa to Cm we haven't tested the coupling's effect on the formation energy against measurement, and it can differ much between functionals and between programs.", "The hull is built from a list of measured and predicted phases of these elements, in the same method. Most of those were relaxed by a learned potential and then loosely by DFT, which in a few left the potential's cell as it was.", "In our tests the cohesive energies of Th to Cm missed by up to 1 eV per atom.", "Without spin–orbit coupling, which lowers free atoms of Tl, Pb, Bi and Po, the cohesive energy is too high.", "Our list of phases has no other structure of this formula, so none was compared.", "A partly filled 5f shell has several states in r²SCAN, and a calculation can end in one that is up to 0.1 eV per atom above the lowest, with another gap and another ranking of the magnetic orders.", "The moments on neptunium are the spins alone, without the orbital moment, which opposes the spin and is usually as large or larger. The real moments on neptunium, and their order, may be quite different, or they may vanish.", "Neptunium has no stable isotope, so this crystal is radioactive.", "With spin–orbit coupling a gap in r²SCAN+rVV10 is usually too narrow, so it needn't be nearer the real one than the gap without.", "r²SCAN+rVV10 can choose the wrong magnetic order, or give one to a crystal that really has none."], "structure": {"cell": {"a": 7.604, "c": 13.546}, "sites": [["Pb", "2c", "1/3", "2/3", 0.25], ["In", "2b", 0, 0, 0], ["Np", "2d", "2/3", "1/3", 0.25], ["Br", "12i", 0.0126, 0.3703, 0.625]], "relaxed_in": "r²SCAN+rVV10", "before_relaxation": {"source": "a calculated one from the Alexandria database", "space_group": "P-31c", "cell": {"a": 7.727, "c": 14.009}, "sites": [["Pb", "2c", "1/3", "2/3", 0.25], ["In", "2b", 0, 0, 0], ["Np", "2d", "2/3", "1/3", 0.25], ["Br", "12i", 0.0156, 0.3672, 0.6324]]}}, "values": {"formation_energy_eV_per_atom": -1.317, "energy_above_hull_meV_per_atom": 71, "cohesive_energy_eV_per_atom": 3.49, "band_gap_eV": 1.86, "gap_is_direct": true, "least_direct_gap_eV": 1.86, "density_g_per_cm3": 5.08, "volume_Å3_per_atom": 37.68, "magnetic_order": "antiferromagnetic", "kind_of_order_is_decided_in_this_method": true, "net_moment_μB_per_formula_unit": 0.0, "formation_energy_with_spin_orbit_eV_per_atom": -1.257, "band_gap_with_spin_orbit_eV": 1.64, "dimensions_of_bonding": 3, "is_polar": false, "nearest_neighbours_Å": {"Np–Br": 2.9, "Pb–Br": 3.02, "In–Br": 3.25}, "neighbours": {"Pb": "6 Br at 3.02 Å [PbBr₆ octahedron, angles 82 to 95°]", "In": "6 Br at 3.25 Å [InBr₆ octahedron, angles 85 to 95°]", "Np": "6 Br at 2.90 Å [NpBr₆ octahedron, angles 86 to 95°]", "Br": "1 Np at 2.90 Å, 1 Pb at 3.02 Å and 1 In at 3.25 Å"}, "lowest_mixture_of_other_formulas": [{"formula": "Pb2InBr5", "space_group": "P2_1/c", "share_of_atoms": 0.444, "formation_energy_eV_per_atom": -0.985, "structure_is_by_analogy": true}, {"formula": "NpBr3", "space_group": "P6_3/m", "share_of_atoms": 0.333, "formation_energy_eV_per_atom": -1.952, "structure_is_from": "the Materials Project"}, {"formula": "In2NpBr5", "space_group": "Pnma", "share_of_atoms": 0.222, "formation_energy_eV_per_atom": -1.352, "structure_is_from": "Alexandria"}], "energy_above_that_mixture_meV_per_atom": 71}, "notes_on_the_results": {"notes": ["Through its 6 Br, Pb shares edges with 3 Np, and corners with 6 In. Through its 6 Br, In shares corners with 6 Pb and 6 Np. Through its 6 Br, Np shares edges with 3 Pb, and corners with 6 In.", "The formation energy is relative to fcc Pb, fcc In, α-Np and solid Br₂.", "The band gap is direct, at Γ. r²SCAN puts the filled 5f levels of neptunium too high and the empty ones too low, so the real gap may be much wider than r²SCAN's, as it was by 1.5 to 2 eV in our tests of three dioxides."]}, "run_times": {"relaxation_and_ground_state": ["The learned potential PET-OMat, first guess at the structure, which DFT may not use (18 atoms): 8 s on 4 vCPUs (Intel Xeon).", "r²SCAN+rVV10 single point, 3 runs (18 atoms, 18 k-points, spin-polarised): from 2.1 min (light settings) to 3.4 min on 4 vCPUs (Intel Xeon), summing to 7.7 min.", "r²SCAN+rVV10 single point, 6 runs (spin-polarised): from 35 s (18 atoms, 32 k-points, light settings) to 17 min (36 atoms, 16 k-points, light settings) on 16 vCPUs (Intel Xeon), summing to 30 min.", "r²SCAN+rVV10 relaxation, 6 runs (18 atoms, spin-polarised): from 1.9 min (18 k-points, 2 steps) to 5.3 min (75 k-points, 2 steps) on 16 vCPUs (Intel Xeon), summing to 21 min.", "r²SCAN+rVV10 single point with band energies, 3 runs (18 atoms, spin-polarised): from 46 s (12 k-points, bands at 6 k-points) to 2.8 min (75 k-points, bands at 30 k-points) on 16 vCPUs (Intel Xeon), summing to 5.6 min.", "r²SCAN+rVV10+SOC single point with band energies, 2 runs (18 atoms, 12 k-points): 4.1 min (bands at 6 k-points) and 17 min (with a search for the band edges over many further k-points) on 16 vCPUs (Intel Xeon).", "Together these used 21 vCPU-hours."]}}